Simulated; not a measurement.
{"formula": "Ca2MgSn8", "space_group": "P4/mmm", "property": "optical response and colour of a metal", "method": {"name": "r²SCAN", "program": "dft", "known_error": "In our tests on 21 metals, its reflectance near 633 nm missed the measured one by 4 percentage points in the median, but by 19 to 28 in copper, TiN and AuAl₂, and in an earlier test by 38 in VN."}, "notes": ["The spectrum is that of independent particles, without local fields or spin–orbit coupling. The free electrons' damping isn't calculated, but taken as 0.1 eV. The transitions between bands are smeared by 0.1 eV, and their lifetimes, which would smooth peaks and dips, are left out.", "A reflectance is a flat surface's at normal incidence, and the colour is that of its mirror reflection in daylight. They and ε are means over polarisations. The film is free-standing and has that mean ε, and the sunlight is AM1.5G. The sphere is far smaller than the wavelength, and a value for a range is a mean over photon energy.", "The lowest plasmon is taken as the first energy at which ε₁ rises through zero with an ε₂ under 2, or under 5 if that zero is sharp. The strongest peak of energy loss can lie far higher. Over 8 eV ε₁ often grazes zero, so the plasmon can be many eV wide, and another zero could have counted. Its energy hasn't been tested against measurement.", "The remaining notes are on the crystal's structure and ground state.", "r²SCAN puts grey tin, the reference for Sn, about 0.1 eV per atom too far below white tin, the metal (against the real difference in Mehl et al., arXiv:2010.07168). So a metal's formation energy can be about 0.1 eV too high for each Sn atom, as our fit to measured intermetallics also finds, with a wide scatter. That changes its energy above the hull only where elemental Sn is a competing phase."], "values": {"unscreened_plasma_energy_of_free_electrons_eV": 5.94, "least_unscreened_plasma_energy_over_polarisations_eV": 5.47, "polarisation_of_plasmon_and_onset": "across c", "lowest_plasmon_eV": 13.04, "interband_onset_eV": null, "reflectance_percent": {"450 nm": 78, "550 nm": 80, "633 nm": 80, "650 nm": 80}, "permittivity_at_633_nm": {"ε1": -26, "ε2": 21}, "interband_ε2": {"0.5 eV": 139, "0.75 eV": 78, "1 eV": 54, "1.25 eV": 43, "1.5 eV": 36, "2 eV": 20, "3 eV": 6.7, "5 eV": 5.0}, "plasmonic_quality_−ε1/ε2_at_633_nm": 1.2, "colour_CIELAB": {"L*": 91, "a*": 0, "b*": 1, "C*": 1}, "sunlight_absorbed_by_an_opaque_piece_percent": 20, "daylight_through_a_10_nm_film_percent": 19, "width_of_hyperbolic_range_eV": 0.0, "absorption_of_a_small_sphere_in_water_um2_per_um3": {"400 to 700 nm": 10, "700 to 1350 nm": 2.2}, "mean_interband_ε2_from_800_to_2500_nm": 63}, "structure": {"cell": {"a": 4.62, "c": 13.925}, "sites": [["Ca", "2g", 0, 0, 0.3272], ["Mg", "1a", 0, 0, 0], ["Sn", "2e", 0, 0.5, 0.5], ["Sn", "2h", 0.5, 0.5, 0.3151], ["Sn", "4i", 0, 0.5, 0.1438]], "relaxed_in": "r²SCAN", "starting_structure": "a calculated one from the Alexandria database"}, "ground_state": {"method": "r²SCAN", "program": "dft", "energy_above_hull_meV_per_atom": 105, "magnetic_order": "none"}, "notes_on_the_results": {"notes": ["The free electrons' plasma energy is 5.94 eV (6.2 across c and 5.5 along c). The plasmon is given for light polarised across c, where the crystal conducts best. With the transitions between bands, the lowest plasmon lies at 13.04 eV, where that polarisation's ε₁ rises through zero and ε₂, with the free electrons' part, is 0.16.", "For light polarised across c, the ε₂ of the transitions between bands is already over 1 at 0.3 eV, the lowest energy that is looked at, so no onset is given. A clear window, in which it stays under 1 just above the plasmon, is looked for only where the plasmon lies under 5 eV.", "At 633 nm, depending on the polarisation, it reflects 82% across c and 76% along c, a contrast of 6 points.", "The absorption of a small sphere of it in water has no strong, clear peak between 0.5 and 5 eV, but rises to 93 μm² per μm³ by 5 eV. The sphere's plasmon needs ε₁ near −3.5 and a small ε₂."]}, "run_times": {"this_property": ["r²SCAN single point with independent-particle optics (11 atoms, 196 k-points, 98-point k-mesh for the optics, 164 bands, k·p interpolation between the k-points): 2.3 min on 4 vCPUs (AMD EPYC)."]}}